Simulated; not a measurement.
{"film": "amorphous In–Ga oxide (In:Ga = 1:1)", "atoms_in_a_cell": {"In": 36, "Ga": 36, "O": 108}, "method": "Plane-wave PAW calculations in our DFT code, on periodic amorphous cells of about 72 metal atoms, which a learned potential quenched and r²SCAN relaxed. The other methods are single points there, and the nuclei are at rest. DD-PBE0 has 1/ε∞ of exact exchange, and HISS is a double range-separated hybrid. DD-RSH-CAM has Thomas and Fermi's range here, counting the d shells, which isn't fitted to ε(q) as the published method's is. In the gaps that share is 0.275 and that range 1.28 Å⁻¹, while for ε∞ DD-PBE0's share is 1.11 over r²SCAN's ε∞ of the cell. The structures are from the one k-point (¼, ¼, ¼), and the levels and masses from a 2×2×2 mesh that includes Γ. Permittivities are by perturbation theory, with the field on a shifted 2×2×2 mesh. The middle of the smooth cutoff is at 540 eV, or 510 in the hybrids and 570 in TASK, and the ageing's trials were at 330.", "film's_making": "The film is modelled by 8 cubic, periodic and stoichiometric cells of 180 atoms, with no surface and no hydrogen of their own. A learned potential cooled each from a melt, at 10 K/ps from 1,900 to 700 K, at no pressure. r²SCAN relaxed the cells to zero pressure, though a cube keeps a shear stress of about 1 GPa, and aged them: it put a vacancy (neutral, and +2) or a proton at each O, or a hydride beside each metal atom, relaxed, undid that and relaxed again, and kept any form that was over 0.04 eV lower with no O–O or metal–metal bond. A wider search can still find lower ones. A sputtered or ALD film isn't made so, and its structure may differ.", "definitions": "The gap is from the highest filled level to the lowest empty one. The former is a localised tail state, so it isn't a Tauc gap. An edge's zero is the electrostatic potential within 0.5 Å of the O nuclei, less the free atom's, as a mean. It depends on the PAW datasets, so only changes between films in one method mean anything. Those aren't band offsets, since the zero moves with O's neighbours, as a core level does. The mass is the mean of three at the conduction band's minimum, with no carriers. The ions' part is harmonic and at fixed strain, and one soft mode can raise it greatly, so a film's is its cells' median. A metal atom is bonded to each O within 2.65 Å for In, 2.4 for Ga and 2.5 for Zn. The number of atoms that a state is spread over is the inverse of the sum of their shares' squares. Bragg strength is the mean of the three largest |⟨exp(ik·r)⟩|², and crystal-like atoms are counted by Steinhardt's q₆, each for the more ordered of the cations and the anions. A cell that passed 0.35 or 25% was dropped.", "known_errors": "In one cell of InGaZnO₄, Γ alone gave gaps within 0.05 eV (1.1%) of this mesh's in r²SCAN, TASK, HSE06, PBE0, DD-RSH-CAM and G₀W₀, and finer meshes raised r²SCAN's ε∞ by 0.4%. G₀W₀'s gap there, at Γ, was 21% wider from HSE06 than from r²SCAN. Before any ageing, eight cells of InGaZnO₄ that were three times as large had mean gaps at Γ 11 ± 4% narrower in r²SCAN and 7 ± 2% in HSE06 than eight of this size (with standard errors). So the gap isn't converged in size, probably since a larger cell holds a deeper tail state. In r²SCAN those cells were 1.3 ± 0.8% denser, and their mean bonds 0.1 to 0.2% longer. For ten cells drawn at random across the films, r²SCAN in VASP (at 600 eV, with its own PAW datasets) gave gaps at Γ 1.2 to 2.7% narrower than our DFT code's, and pressures of 0.8 to 1.1 GPa, which our DFT code's stiffnesses turn into 0.8 to 1.2% more volume. With harder datasets, at 750 eV and Γ alone, one of them had −0.6 GPa.", "lab_check": "Against measured films, r²SCAN's densities of InGaZnO₄, In₂O₃ and Ga₂O₃ were 2.3% off and the peaks of six bond lengths 0.9% (root mean squares), within our bars of 5 and 2%. Ten measured gaps, of eight compositions from In:Ga:Zn 1:0:1 to Ga₂O₃, were compared with the nearest of ours. On average HSE06's were 21% too narrow, which misses our bar of 15%, r²SCAN's 56%, TASK's 25% and those of G₀W₀ on r²SCAN 6%, while HISS's were 8% too wide, DD-PBE0's 9% and DD-RSH-CAM's 34%. A measured gap is an extrapolated onset, which leaves out the tail states that set these. HSE06's changes with composition were off by 18% of the measured changes (0.14 eV), within our bar of 50%. With no bar set, for InGaZnO₄ and Ga₂O₃ the root of DD-PBE0's ε∞ was 3 to 5% under the refractive index at 620 to 980 nm, and that ε∞ with the ions' part was 1 and 10% over the static permittivity. The masses and edges weren't checked.", "cell": 4, "structure_in_r²SCAN": {"cube's_side_Å": 13.3057, "positions_Å": ["In 7.673 12.993 5.005", "In 8.742 6.216 0.095", "In 12.911 9.637 1.537", "In 12.778 10.089 11.634", "In 12.055 6.855 13.032", "In 8.555 1.098 11.309", "In 10.163 4.655 3.790", "In 2.401 2.074 6.111", "In 10.993 12.908 0.006", "In 13.165 2.074 3.704", "In 4.619 12.287 6.505", "In 0.535 1.602 0.556", "In 10.441 8.480 9.255", "In 5.357 1.163 12.439", "In 6.076 1.829 2.809", "In 9.431 2.774 8.361", "In 12.916 4.437 5.872", "In 10.044 4.880 10.780", "In 7.153 5.295 2.626", "In 9.241 11.309 7.226", "In 9.631 11.483 10.320", "In 7.237 5.796 9.419", "In 6.419 4.291 12.737", "In 2.886 7.596 1.063", "In 4.678 7.528 7.774", "In 1.420 12.486 6.493", "In 0.178 7.818 7.059", "In 1.180 5.030 2.019", "In 6.668 11.418 12.402", "In 4.849 3.958 7.243", "In 9.699 9.579 13.008", "In 2.118 4.905 8.632", "In 5.537 11.191 2.852", "In 5.977 8.311 0.728", "In 11.560 1.890 11.307", "In 3.399 1.176 9.211", "Ga 4.245 6.588 11.472", "Ga 10.468 8.699 5.726", "Ga 0.190 4.353 11.417", "Ga 2.987 9.360 6.199", "Ga 6.997 8.321 10.950", "Ga 11.519 12.046 5.137", "Ga 7.667 8.698 7.945", "Ga 3.184 3.506 11.799", "Ga 2.087 9.944 9.221", "Ga 12.534 11.050 8.246", "Ga 2.103 6.697 4.949", "Ga 2.830 0.128 3.138", "Ga 7.641 3.075 5.263", "Ga 9.730 11.170 2.717", "Ga 7.894 0.017 1.318", "Ga 4.072 4.362 3.998", "Ga 9.858 5.970 7.244", "Ga 11.843 4.087 0.869", "Ga 6.295 2.551 9.735", "Ga 2.256 10.990 1.312", "Ga 12.824 12.708 2.655", "Ga 10.595 1.658 5.846", "Ga 1.191 7.236 10.538", "Ga 7.818 9.595 4.585", "Ga 12.344 5.398 8.899", "Ga 6.921 13.256 8.667", "Ga 3.592 2.804 1.441", "Ga 12.619 7.112 3.842", "Ga 9.171 2.769 1.069", "Ga 9.905 7.993 2.496", "Ga 5.102 7.772 4.069", "Ga 13.005 2.105 8.171", "Ga 0.421 13.189 10.674", "Ga 7.295 5.993 5.804", "Ga 5.277 10.484 9.451", "Ga 3.180 11.900 11.513", "O 2.085 11.400 12.845", "O 9.310 9.619 1.823", "O 2.265 13.237 10.537", "O 0.254 3.896 7.979", "O 5.849 9.069 8.440", "O 3.539 10.652 10.143", "O 10.059 13.267 5.389", "O 8.047 4.190 0.729", "O 5.982 4.181 9.034", "O 9.304 8.456 4.284", "O 2.233 5.809 0.454", "O 1.589 8.418 5.531", "O 12.117 7.950 5.442", "O 11.243 2.017 7.588", "O 11.470 2.912 4.818", "O 8.036 1.704 1.999", "O 12.270 9.139 8.212", "O 12.946 11.598 10.272", "O 5.466 1.218 8.786", "O 9.071 4.894 8.599", "O 2.887 8.776 8.005", "O 12.725 3.213 12.679", "O 6.571 6.609 4.245", "O 8.727 11.140 12.214", "O 6.014 10.409 0.870", "O 6.862 6.879 7.389", "O 13.023 1.393 9.850", "O 1.819 9.226 1.608", "O 3.095 3.019 8.103", "O 11.455 11.398 3.307", "O 1.796 3.927 10.662", "O 6.605 4.301 6.156", "O 6.830 2.491 11.517", "O 9.021 2.549 6.320", "O 13.004 0.455 12.302", "O 4.842 12.534 11.958", "O 10.549 3.514 1.997", "O 5.594 3.914 3.054", "O 7.748 12.652 10.223", "O 0.559 6.517 8.872", "O 1.156 11.103 8.195", "O 4.288 7.867 12.782", "O 4.046 1.365 2.512", "O 3.230 0.252 7.360", "O 9.853 2.764 10.467", "O 5.562 11.905 8.361", "O 9.197 6.272 2.390", "O 8.192 7.717 9.629", "O 12.072 0.599 1.489", "O 3.791 5.712 7.636", "O 11.610 10.842 0.093", "O 0.145 6.175 11.621", "O 6.476 12.995 2.405", "O 6.229 9.998 10.944", "O 3.005 11.110 5.942", "O 3.760 6.141 4.418", "O 4.485 8.361 5.751", "O 11.027 6.523 9.787", "O 0.764 1.147 7.085", "O 4.006 3.255 5.459", "O 6.793 1.539 4.767", "O 4.553 7.911 2.304", "O 2.856 6.546 10.285", "O 1.067 6.673 3.394", "O 10.770 9.585 11.008", "O 7.876 1.695 9.120", "O 7.826 9.737 6.398", "O 3.483 11.798 2.449", "O 1.058 5.957 6.271", "O 2.457 0.312 4.892", "O 11.792 8.229 2.635", "O 7.853 12.844 7.100", "O 11.988 5.441 4.197", "O 5.761 12.069 4.868", "O 12.717 0.139 4.348", "O 6.252 9.346 3.683", "O 1.258 0.724 2.342", "O 2.861 3.944 2.660", "O 4.155 2.162 10.968", "O 1.033 3.230 4.947", "O 9.879 1.741 13.014", "O 5.264 2.699 0.554", "O 10.660 5.141 12.784", "O 5.745 6.998 10.443", "O 1.050 9.042 10.479", "O 10.246 7.691 0.326", "O 12.094 4.114 10.218", "O 6.632 6.264 0.816", "O 0.578 11.372 2.065", "O 0.021 3.214 1.936", "O 2.432 2.626 13.305", "O 13.116 8.608 13.032", "O 7.732 8.254 12.642", "O 11.604 5.483 7.214", "O 8.013 5.320 11.435", "O 8.830 10.010 8.853", "O 10.424 13.262 11.272", "O 9.100 5.643 5.628", "O 9.732 7.841 7.283", "O 7.223 0.157 12.905", "O 10.521 10.519 5.823", "O 12.599 5.693 1.322", "O 8.268 3.886 3.745", "O 10.820 11.780 8.570", "O 8.372 11.299 3.964", "O 9.458 12.447 1.425", "O 4.517 4.808 12.004", "O 12.768 11.767 6.468"], "greatest_shear_stress_from_being_held_cubic_GPa": 1.1}, "network_in_r²SCAN": {"percent_of_atoms_by_their_number_of_bonds": {"In": {"4": 6, "5": 44, "6": 42, "7": 8}, "Ga": {"4": 75, "5": 22, "6": 3}, "O": {"2": 2, "3": 69, "4": 29}}, "bonds'_quartiles_Å": {"In–O": [2.106, 2.156, 2.239], "Ga–O": [1.833, 1.858, 1.892]}, "percent_of_linked_polyhedra_that_share": {"a corner": 81, "an edge": 17, "a face": 2}, "radius_of_a_cell's_widest_void_to_the_nuclei_Å": 2.6, "Bragg_strength": 0.13, "percent_of_crystal-like_atoms": 1, "mean_Bader_charges_e": {"In": 1.96, "Ga": 1.95, "O": -1.3}}, "edge_states_in_HSE06": {"highest_filled": {"atoms_that_it_is_spread_over": 2, "percent_on": {"In": 3, "Ga": 1, "O": 96}}, "lowest_empty": {"atoms_that_it_is_spread_over": 160, "percent_on": {"In": 30, "Ga": 16, "O": 53}}}, "warnings_on_these_values": ["permittivities: soft_polar_mode"], "values": {"gap, in eV": {"r²SCAN": 1.42, "TASK": 2.43, "HSE06": 2.5, "HISS": 3.5, "DD-PBE0": 3.45, "DD-RSH-CAM": 4.22, "G₀W₀ on r²SCAN": 2.82}, "valence edge against a reference at the O atoms, in eV": {"r²SCAN": -10.15, "TASK": -10.67, "HSE06": -10.94, "HISS": -12.02, "DD-PBE0": -11.54, "DD-RSH-CAM": -12.33}, "conduction edge against a reference at the O atoms, in eV": {"r²SCAN": -8.73, "TASK": -8.24, "HSE06": -8.44, "HISS": -8.52, "DD-PBE0": -8.09, "DD-RSH-CAM": -8.11}, "electron's effective mass, in m₀": {"r²SCAN": 0.243, "TASK": 0.298, "HSE06": 0.263}, "optical permittivity ε∞": {"r²SCAN": 3.91, "DD-PBE0": 3.55}, "ions' part of the static permittivity": {"r²SCAN": 8.7}, "density, in g/cm³": {"r²SCAN": 5.9}, "mean In–O bond, in Å": {"r²SCAN": 2.181}, "mean Ga–O bond, in Å": {"r²SCAN": 1.88}, "mean number of bonds of In": {"r²SCAN": 5.53}, "mean number of bonds of Ga": {"r²SCAN": 4.28}, "mean number of bonds of O": {"r²SCAN": 3.27}}, "ageing_in_r²SCAN": {"trials": 396, "of_which_lowered_the_cell": 0, "lower_forms_taken": 0, "each_cell's_fall_in_energy_eV": [0.0], "like_trials_afterwards_at_random_sites": 24, "falls_of_over_0.04_eV_in_those": []}, "note_on_the_runs": "A run of the ageing, or of its test, holds dozens to hundreds of relaxations, of which only the longest gives the steps and atoms below. A figure in a warning there is one run's.", "run_times": ["anneals by molecular dynamics, and relaxations with a learned potential, and not DFT, 7 runs (180 atoms): 117 to 1,114 s each on one shared H100.", "r²SCAN relaxation of the atoms and the volume, in our DFT code (180 atoms): 15 s on one H200.", "r²SCAN relaxations that age the cell, in our DFT code, 2 runs (179 atoms): 143 to 1,214 s each on one H200.", "permittivities by perturbation theory, in r²SCAN and then DD-PBE0, in our DFT code (180 atoms): 194 s on one H200.", "single points in r²SCAN, TASK, HSE06, HISS, DD-PBE0, DD-RSH-CAM, with the search for lower states, in our DFT code (180 atoms): 215 s on one H200.", "G₀W₀ on r²SCAN, in our DFT code (180 atoms): 45 s on one H200.", "effective masses by perturbation theory, in r²SCAN, TASK and HSE06, in our DFT code (180 atoms): 23 s on one H200.", "r²SCAN relaxations that test the cell's ageing, in our DFT code (179 atoms): 88 s on one H200."]}